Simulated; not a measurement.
{"formula": "NiSnGe", "space_group": "Pnma", "property": "orbital make-up of the electronic states", "method": {"name": "r²SCAN, with Löwdin's projections of the states", "program": "our DFT code", "known_error": "In our tests on 61 crystals, our DFT code and VASP agreed within 0.05 eV on a centre and 1 point on a share nine times in ten, but another choice of orbitals often changes a share by 10 to 60% of itself, and typically moves a centre by 0.1 eV, or by 0.3 for an early metal's d and 0.7 for a metal's p."}, "notes": ["Our DFT code projects the states on free atoms' orbitals, made orthogonal by Löwdin's method, and our own script averages over energy, so counts and shares are approximate.", "A shell's centre is the mean energy of the middle 80% of its filled states, over all its element's atoms, and its marks are the means around their 10% and 90% points. Its count includes its share of the bonds, so a formally empty shell has one too.", "Energies are from the Fermi level, and states are counted down to −12 eV, or −17 for Sn 5s, Sn 5p, Ge 4s and Ge 4p. A shell may have gaps between its marks, so its centre is a mean and needn't be a level. Weight in a distant band can pull a mark far out, and the centre too.", "Densities of states are of both spins, and are converged to about 5%, except beside narrow peaks and in dips. Those at the Fermi level are averaged over about 0.1 eV, so beside a steep edge they take in its tail.", "The rest of the states lies in shells that aren't named, such as most elements' outer s, or in no orbital, as between the atoms. Most metals' empty p shells aren't projected on, so their neighbours' counts and shares take in part of that weight.", "These states are calculated without spin–orbit coupling, which would split Sn 5p.", "The remaining notes are on the crystal's structure and ground state.", "r²SCAN puts grey tin, the reference for Sn, about 0.1 eV per atom too far below white tin, the metal (against the real difference in Mehl et al., arXiv:2010.07168). So a metal's formation energy can be about 0.1 eV too high for each Sn atom, as our fit to measured intermetallics also finds, with a wide scatter. That changes its energy above the hull only where elemental Sn is a competing phase."], "structure": {"cell": {"a": 8.521, "b": 4.191, "c": 5.962}, "sites": [["Ni", "4c", 0.1164, 0.25, 0.2316], ["Sn", "4c", 0.3683, 0.25, 0.9943], ["Ge", "4c", 0.3781, 0.25, 0.4945]], "relaxed_in": "r²SCAN", "starting_structure": "a calculated one from the Alexandria database"}, "values": {"filled_shells": {"Ni 3d": {"electrons_per_atom": 8.9, "centre_eV": -2.4, "lower_mark_eV": -3.8, "upper_mark_eV": -1.3}, "Sn 5s": {"electrons_per_atom": 1.4, "centre_eV": -7.87, "lower_mark_eV": -11.1, "upper_mark_eV": -2.7}, "Sn 5p": {"electrons_per_atom": 2.6, "centre_eV": -4.19, "lower_mark_eV": -9.4, "upper_mark_eV": -1.0}, "Ge 4s": {"electrons_per_atom": 1.5, "centre_eV": -8.69, "lower_mark_eV": -11.6, "upper_mark_eV": -2.7}, "Ge 4p": {"electrons_per_atom": 2.7, "centre_eV": -4.03, "lower_mark_eV": -8.6, "upper_mark_eV": -1.0}}, "states_at_the_fermi_level_per_eV_per_atom": 0.37, "mean_states_per_eV_per_atom_in_ranges_from_the_fermi_level": {"−1.5 to 0 eV": 0.49, "−0.3 to 0 eV": 0.39, "0 to 0.3 eV": 0.35, "0 to 1.5 eV": 0.4}, "shares_at_the_fermi_level_percent": {"Ni 3d": 37, "Ge 4p": 21, "Sn 5p": 19, "Ge 4s": 10, "Sn 5s": 7, "the rest": 5}, "states_at_the_fermi_level_per_eV_per_atom_of_its_element": {"Ni 3d": 0.42, "Sn 5s": 0.08, "Sn 5p": 0.22, "Ge 4s": 0.11, "Ge 4p": 0.23}}, "ground_state": {"method": "r²SCAN", "program": "our DFT code", "energy_above_hull_meV_per_atom": 88, "magnetic_order": "none"}, "notes_on_the_results": {"notes": ["Within 1.5 eV of the Fermi level the density of states, per eV and atom and averaged over about 0.1 eV, is highest (0.92) at the lower end of that range. Within 1.5 eV of the Fermi level it is lowest (0.32) at the upper end of that range."]}, "run_times": {"this_property": ["Our DFT code, r²SCAN single point with density of states (12 atoms, 216 k-points, 1,408-point k-mesh for the density of states): 80 s on 16 vCPUs (Intel Xeon)."]}}